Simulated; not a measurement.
{"formula": "ZnGeO3", "space_group": "R-3", "property": "point defect", "of": {"defect": "Ge on Zn's site"}, "method": {"name": "DD-RSH-CAM supercell at one k-point, with the atoms held where r²SCAN left them after a search in PBEsol, and corrected for its size", "program": "VASP 6.6.1, with our DFT code for the band gap and the permittivities, and pydefect 0.10.1 for the correction", "known_error": "This sort of defect wasn't checked systematically, but donors' levels deeper than 0.1 eV were 0.4 eV from measured ones on average, and anion vacancies' 0.2 eV."}, "notes": ["Charges from +2 to 0 were calculated, in a supercell of 80 atoms whose images lie 9.9 Å apart. There, at one mean-value k-point, away from Γ, VASP relaxed nine defect structures with PBEsol, and then, with r²SCAN, the best at each charge that the defect held. A relaxation stops, often at its first step in the second functional, once it is predicted to gain under 4 meV more in the first or 8 meV in the second, and that gain is counted. One that runs out of steps may have up to 50 meV left. The size correction (after Kumagai and Oba) uses a static permittivity of 11.9 to 18.6 by axis.", "VASP then ran DD-RSH-CAM on four of the defect's structures and on the perfect cell, with the atoms held. Those are the states that were stable in r²SCAN or might become so, and the hybrid hasn't tested any other charge. The valence-band top is the perfect cell's highest level, moved by r²SCAN's step from its k-point to the true top, and the gap of 5.8 eV is DD-RSH-CAM's by our DFT code. DD-RSH-CAM's share of exact exchange falls from 100% at short range to 25% at long range, which is the inverse of the crystal's electronic permittivity, and is half way between at 0.3 Å.", "Only the nearest neighbours are listed, so longer bonds may be left out.", "In our tests on nine oxides of Zn, Cd or main-group metals, DD-RSH-CAM's gap was always wider than the measured one, by 0.7 eV on average. So this gap may be too wide, and levels may lie nearer one edge or both than is given.", "The remaining notes are on the crystal's structure and ground state.", "The gap in r²SCAN is typically 20 to 30% too narrow, by our tests."], "caution": "Some of these results are doubtful; see the notes after them.", "structure": {"cell": {"a": 4.966, "c": 13.852}, "sites": [["Zn", "6c", 0, 0, 0.1326], ["Ge", "6c", 0, 0, 0.3437], ["O", "18f", 0.015, 0.3765, 0.9237]], "relaxed_in": "r²SCAN", "starting_structure": "a calculated one from the Materials Project"}, "values": {"host_band_gap_eV": 5.83, "stable_charges": [2, 0], "further_charges_may_be_stable": true, "transition_levels": [{"charges": "+2/0", "above_valence_band_eV": 4.73, "below_conduction_band_eV": 1.11}]}, "ground_state": {"method": "r²SCAN", "program": "our DFT code", "energy_above_hull_meV_per_atom": 16, "magnetic_order": "none"}, "notes_on_the_results": {"notes": ["As the Fermi level rises through the gap, the defect's charge goes from +2 to 0. (+2/0) lies 4.73 eV above the valence-band top and 1.11 eV below the conduction-band bottom. It takes more than one electron at once (negative U), and there the charge +1 lies 0.33 eV higher. No negative state was found to be stable in the gap.", "Counting from the valence-band top, the study from r²SCAN's energies, in HSE06's gap of 4.4 eV, has (+2/+1) at 3.55 eV; (+1/0) unsettled at 3.90 eV. That puts (+2/+1) 0.87 eV below HSE06's conduction-band bottom. That study's energy at a charge of +1 isn't plain r²SCAN's, whose self-interaction tends to spread a carrier. The trapped electron's energy is taken from its orbital, as calculated in the same structure without that carrier. Not all of that study's levels are settled.", "At a charge of +2, it has 6 O at 1.88 to 2.05 Å, where Zn had 6 O at 1.99 to 2.30 Å. At a charge of 0, it has 6 O at 2.09 to 2.37 Å, where Zn had 6 O at 1.99 to 2.30 Å.", "At a charge of +2, DD-RSH-CAM leaves a force of 0.9 eV/Å, net of any in the perfect cell, on an atom, so that state might gain up to some tenths of an eV by relaxing. With self-interaction taken out, the study in r²SCAN traps an electron 0.87 eV from the conduction-band bottom, at a charge of +1. Methods can differ by half an eV or more on such a carrier, even on one structure.", "No run was made at a negative charge, since the search stops where PBEsol shows no level of the defect's own for more electrons, so such a state isn't ruled out.", "The remaining notes are on the crystal's structure and ground state.", "Learned potentials relaxed some other structures of this formula and put them higher, and DFT didn't calculate them, so one may still be lower."]}, "run_times": {"this_property": ["Our DFT code, r²SCAN DFPT permittivity and Born charges with their ground state (10 atoms, 98 k-points, further k-points of its own for the field's response): 6 s on 16 vCPUs (AMD EPYC).", "Our DFT code, RPA@r²SCAN dielectric matrix at one q-point with its ground state (10 atoms, 9 k-points, 885 empty bands, 150 eV screening cutoff): 11 s on 4 vCPUs (AMD EPYC).", "Our DFT code, DD-RSH-CAM single point (10 atoms, 4×4×4 k-mesh): 13 s on 16 vCPUs (AMD EPYC).", "Our DFT code, DD-RSH-CAM's screened stand-in single point with band energies (10 atoms, 4×4×4 k-mesh, bands at 1 k-point): 19 s on 16 vCPUs (AMD EPYC).", "Our DFT code, r²SCAN single point (10 atoms, 98 k-points): 5 s on 4 vCPUs (Intel Xeon 6975P-C).", "Our DFT code, HSE06 single point with band energies (10 atoms, 4×4×4 k-mesh, bands at 1 k-point): 23 s on 16 vCPUs (AMD EPYC).", "Our DFT code, r²SCAN single point with band energies (10 atoms, 6×6×6 k-mesh, bands at 4 k-points): 7 s on 4 vCPUs (Intel Xeon Platinum 8175M).", "Our DFT code, r²SCAN DFPT Γ-point phonons, permittivity and Born charges with their ground state (10 atoms, 98 k-points, further k-points of its own for the field's response): 24 s on 4 vCPUs (AMD EPYC).", "pydefect, finite-size charge corrections, 15 runs: 2 to 6 s each on 4 vCPUs (AMD EPYC), summing to 52 s.", "Its runs, timed or not, include those on the perfect crystal, and the semilocal search for the defect's structures."]}}